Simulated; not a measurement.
{"formula": "Na2TlCrBr6", "space_group": "R3", "property": "effective masses", "method": {"name": "r²SCAN+U+rVV10 without spin–orbit coupling or phonons, as the bare bands' conductivity masses, averaged over each edge's carriers at 300 K", "program": "The DFT code and BoltzTraP2 26.3.1"}, "notes": ["A carrier's mass is the harmonic mean over directions.", "The distance to the next band is the least at one k-point, among the states within 0.1 eV of the edge.", "A density-of-states mass is that of one band with both spins which would hold as many carriers.", "Spin–orbit coupling on its heavy atoms can change the masses markedly.", "The moments are held in their order, which a real crystal may have lost at 300 K. Another order, even of nearly the same energy, can halve or double a heavy mass.", "These masses can depend strongly on the U, and with the same U two codes differed by a quarter in one of our tests. Real carriers in such a crystal may hop as small polarons, which are left out.", "Coordinates of k are in the reciprocal axes of the conventional cell.", "The remaining notes are on the crystal's structure and ground state.", "In our tests on five chlorides and bromides, the gap in r²SCAN with a U was up to 1.5 eV too narrow.", "r²SCAN+U+rVV10 can choose the wrong magnetic order, or give one to a crystal that really has none."], "caution": "Some of these results are doubtful; see the notes after them.", "values": {"electron_mass_mₑ": 1.7, "electron_masses_by_direction_mₑ": {"in the ab plane": 1.6, "along c": 2.0}, "electron_density_of_states_mass_mₑ": 2.2, "effective_density_of_conduction_states_at_300_K_per_cm3": 8.1e+19, "conduction_bottom_at": "zone-boundary point k = (0.5, 0, 0.5)", "distance_to_the_next_conduction_band_of_its_spin_eV": 0.09, "distance_to_the_conduction_bottom_of_the_other_spin_eV": 1.51, "hole_mass_mₑ": 3.1, "hole_masses_by_direction_mₑ": {"in the ab plane": 2.8, "along c": 4.1}, "hole_density_of_states_mass_mₑ": 7.3, "effective_density_of_valence_states_at_300_K_per_cm3": 5e+20, "valence_top_at": "near k = (0, 0, 0.83)", "distance_to_the_next_valence_band_of_its_spin_eV": 0.47, "distance_to_the_valence_top_of_the_other_spin_eV": 0.03}, "structure": {"cell": {"a": 7.2, "c": 19.744}, "sites": [["Na", "3a", 0, 0, 0], ["Na", "3a", 0, 0, 0.4779], ["Tl", "3a", 0, 0, 0.1853], ["Cr", "3a", 0, 0, 0.6685], ["Br", "9b", -0.0025, 0.2896, 0.7411], ["Br", "9b", 0.0325, 0.7368, 0.5912]], "relaxed_in": "r²SCAN+U+rVV10 (U = 1 eV on Cr)", "starting_structure": "a calculated one from the Alexandria database"}, "ground_state": {"method": "r²SCAN+U+rVV10", "program": "dft", "energy_above_hull_meV_per_atom": 63, "magnetic_order": "ferromagnetic", "kind_of_order_is_decided_in_this_method": false}, "notes_on_the_results": {"notes": ["The remaining notes are on the crystal's structure and ground state.", "The magnetic order is undecided, since the lowest states are too close to rank with confidence. The spins lie 7.2 Å or more apart and hardly couple, so they would be paramagnetic at all but the lowest temperatures.", "The gap depends on the order: in r²SCAN+U+rVV10 and on the same k-points, another state, with opposed spins and no net moment, has a gap that is 0.14 eV wider."], "on_the_method": {"known_error": "We have no test on magnets or on bands as narrow as its holes', whose masses depend strongly on the functional and the U, and whose real carriers often hop as small polarons."}}, "run_times": {"this_property": ["r²SCAN+U+rVV10 single point with band energies, 6 runs (10 atoms, 200 k-points, spin-polarised): from 21 s (bands at 1 k-point) to 88 s (bands at 320 k-points) on 16 vCPUs, summing to 4.6 min.", "BoltzTraP2, band interpolation and Boltzmann transport (10 atoms, 4 bands, 560 irreducible k-points): 6 s on 4 vCPUs (AMD EPYC).", "Together these used 74 vCPU-minutes."]}}